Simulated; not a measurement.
{"formula": "Zr6Sb2N", "space_group": "C2/m", "property": "orbital make-up of the electronic states", "method": {"name": "r²SCAN, with Löwdin's projections of the states", "program": "our DFT code", "known_error": "In our tests on 61 crystals, our DFT code and VASP agreed within 0.05 eV on a centre and 1 point on a share nine times in ten, but another choice of orbitals often changes a share by 10 to 60% of itself, and typically moves a centre by 0.1 eV, or by 0.3 for an early metal's d and 0.7 for a metal's p."}, "notes": ["Our DFT code projects the states on free atoms' orbitals, made orthogonal by Löwdin's method, and our own script averages over energy, so counts and shares are approximate.", "A shell's centre is the mean energy of the middle 80% of its filled states, over all its element's atoms, and its marks are the means around their 10% and 90% points. Its count includes its share of the bonds, so a formally empty shell has one too.", "What a shell has below the lowest energy that is counted, as in the 2s bands of N, O and F, is left out, so its count can be short.", "Energies are from the Fermi level, and states are counted down to −12 eV, or −17 for Sb 5s. A shell may have gaps between its marks, so its centre is a mean and needn't be a level. Weight in a distant band can pull a mark far out, and the centre too.", "Densities of states are of both spins, and are converged to about 5%, except beside narrow peaks and in dips. Those at the Fermi level are averaged over about 0.1 eV, so beside a steep edge they take in its tail.", "The rest of the states lies in shells that aren't named, such as most elements' outer s, or in no orbital, as between the atoms. Most metals' empty p shells aren't projected on, so their neighbours' counts and shares take in part of that weight.", "These states are calculated without spin–orbit coupling, which would split Sb 5p."], "structure": {"cell": {"a": 11.254, "b": 3.617, "c": 9.014, "beta": 90.9}, "sites": [["Zr", "4i", 0.0467, 0, 0.7542], ["Zr", "4i", 0.3675, 0, 0.5446], ["Zr", "4i", 0.3736, 0, 0.964], ["Sb", "4i", 0.244, 0, 0.2492], ["N", "2a", 0, 0, 0]], "relaxed_in": "r²SCAN", "starting_structure": "a calculated one, made by putting other elements into a structure from the Materials Project or the Crystallography Open Database and relaxing it with the learned potential PET-OMat"}, "values": {"filled_shells": {"Zr 4d": {"electrons_per_atom": 3.1, "centre_eV": -1.91, "lower_mark_eV": -5.2, "upper_mark_eV": -0.4}, "Sb 5s": {"electrons_per_atom": 1.4, "centre_eV": -10.39, "lower_mark_eV": -11.0, "upper_mark_eV": -8.1}, "Sb 5p": {"electrons_per_atom": 3.6, "centre_eV": -3.74, "lower_mark_eV": -5.3, "upper_mark_eV": -1.7}, "N 2p": {"electrons_per_atom": 4.1, "centre_eV": -4.86, "lower_mark_eV": -5.7, "upper_mark_eV": -3.3}}, "states_at_the_fermi_level_per_eV_per_atom": 0.53, "mean_states_per_eV_per_atom_in_ranges_from_the_fermi_level": {"−1.5 to 0 eV": 0.85, "−0.3 to 0 eV": 0.61, "0 to 0.3 eV": 0.6, "0 to 1.5 eV": 0.66}, "shares_at_the_fermi_level_percent": {"Zr 4d": 89, "Sb 5p": 2, "N 2p": 1, "the rest": 7}, "states_at_the_fermi_level_per_eV_per_atom_of_its_element": {"Zr 4d": 0.71, "Sb 5s": 0.009, "Sb 5p": 0.06, "N 2p": 0.063}}, "ground_state": {"method": "r²SCAN", "program": "our DFT code", "energy_above_hull_meV_per_atom": 43, "magnetic_order": "none"}, "notes_on_the_results": {"notes": ["Within 1.5 eV of the Fermi level the density of states, per eV and atom and averaged over about 0.1 eV, is highest (1.42) at −1.15 eV. It stays above half of that from −1.88 to −0.83 eV, which reaches beyond those 1.5 eV. Within 1.5 eV of the Fermi level it is lowest (0.40) at +0.45 eV."]}, "run_times": {"this_property": ["Our DFT code, r²SCAN single point with density of states (9 atoms, 400 k-points, 2,888-point k-mesh for the density of states): 61 s on 16 vCPUs (AMD EPYC)."]}}